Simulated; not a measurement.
{"formula": "Cu2MnSbS4", "space_group": "I-42m", "property": "lattice thermal conductivity", "of": {"temperature_K": 300}, "method": {"name": "harmonic phonons by finite displacements in r²SCAN", "program": "Our DFT code for the forces and phonopy 4.13 for the interpolation, with our own scripts for the force constants and sums", "known_error": "In our tests of r²SCAN, 11 of 136 crystals with a measured structure had an imaginary mode, and in 7 crystals whose lowest mode was at 20i to 73i cm⁻¹, VASP's lay within 9 cm⁻¹ of it."}, "notes": ["The electrons are smeared by 0.15 eV, which weakens any anomaly that comes from the Fermi surface.", "The k-points can move a metal's low modes far: in our tests a denser mesh raised one by half in one metal, and made a large imaginary one real in another.", "Wavevectors q are in the reciprocal axes of the conventional cell.", "The values leave out spin–orbit coupling.", "The remaining notes are on the crystal's structure and ground state.", "Without a U, r²SCAN can turn an insulating sulfide or selenide with moments into a metal, as r²SCAN did GaV₄S₈ in our tests, though most such metals had no gap in HSE06 either.", "r²SCAN can give a metal moments that are too large, or that the real one lacks, and can choose the wrong order."], "structure": {"cell": {"a": 5.542, "c": 10.817}, "sites": [["Cu", "4d", 0, 0.5, 0.25], ["Mn", "2a", 0, 0, 0], ["Sb", "2b", 0, 0, 0.5], ["S", "8i", 0.2349, 0.2349, 0.1385]], "relaxed_in": "r²SCAN", "starting_structure": "a calculated one from the Alexandria database"}, "values": {"conductivity_W_per_m_K": null}, "ground_state": {"method": "r²SCAN", "program": "our DFT code", "energy_above_hull_meV_per_atom": 94, "magnetic_order": "ferromagnetic"}, "notes_on_the_results": {"notes": ["No conductivity was calculated, since the Boltzmann equation needs every phonon to be real.", "There are imaginary modes at 2 of the 4 wavevectors that were calculated. The lowest calculated mode is 25i cm⁻¹ at the zone-boundary point q = (0, 0, 1). It has 44% of its kinetic energy on Cu, 40% on S and 15% on Sb, and moves the atoms mostly perpendicular to c. So in r²SCAN the crystal would distort at 0 K, but that functional can invent such a mode in a magnetic metal. In our test it gave a stable ferromagnet (hcp Co) a mode of about 250i cm⁻¹ in two codes, where PBEsol has a real one at 266 cm⁻¹."]}, "run_times": {"this_property": ["Our DFT code, r²SCAN single point (8 atoms, 600 k-points, spin-polarised): 2.0 min on 4 vCPUs (Intel Xeon).", "Our DFT code, r²SCAN single point, 59 runs (spin-polarised): from 47 s (8 atoms, 600 k-points) to 11 min (16 atoms, 800 k-points) on 16 vCPUs, summing to 4.2 h.", "phonopy, phonon spectrum and thermal properties from given force constants (8 atoms): 2 s on 4 vCPUs (AMD EPYC).", "phonopy, phonon density of states from given force constants (8 atoms): 2 s on 4 vCPUs (AMD EPYC).", "Together these used 68 vCPU-hours."]}}